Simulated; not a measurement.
{"formula": "Cu6Zn3As4S12", "space_group": "P1", "property": "refractive index and optical absorption", "method": {"name": "r²SCAN by independent particles, moved to HSE06's gap, without excitons, local fields, phonons or spin–orbit coupling", "program": "dft", "known_error": "In our tests on 54 crystals with direct gaps over 1.2 eV, it missed the refractive index measured below the gap by 3% on average, while Abbe numbers were about a quarter too high, and absorption near the edge was often only half the measured."}, "notes": ["Local fields, which are strong in a molecule or a molecular ion, would lower the index most along its bonds, and can halve the birefringence.", "The onsets share the error of HSE06's gap. In our tests on 80 compounds of Cu or Ag, HSE06 missed the measured gap by 0.35 eV on average, and was usually too narrow.", "The remaining notes are on the crystal's structure and ground state.", "r²SCAN puts Cu's and Ag's filled d levels too high, so such a compound's gap is typically 0.6 to 1.1 eV too narrow, and can close."], "values": {"refractive_index_at_long_wavelengths": 2.92, "electronic_permittivity": 8.52, "refractive_index_at_589_nm": 3.36, "refractive_index_at_589_nm_by_polarisation": {"at 57° from a": 3.23, "at 27° from c": 3.39, "at 22° from b": 3.45}, "birefringence_at_long_wavelengths": 0.041, "birefringence_at_589_nm": 0.226, "abbe_number": null, "onset_of_direct_absorption_at_1_per_μm_eV": 1.77, "onset_above_band_gap_eV": 0.04, "onset_of_direct_absorption_at_10_per_μm_eV": 2.03, "direct_absorption_at_589_nm_per_μm": 9.5, "efficiency_of_an_ideal_solar_cell_0.5_μm_thick_by_direct_absorption_percent": 27.1}, "structure": {"cell": {"a": 8.295, "b": 8.347, "c": 8.374, "alpha": 107.46, "beta": 107.5, "gamma": 107.16}, "sites": [["Cu", "1a", 0, 0, 0], ["Cu", "1a", 0.0607, 0.225, 0.7], ["Cu", "1a", 0.2096, 0.6874, 0.0855], ["Cu", "1a", 0.4625, 0.3826, 0.1748], ["Cu", "1a", 0.5934, 0.8353, 0.5433], ["Cu", "1a", 0.7562, 0.3193, 0.9484], ["Zn", "1a", 0.3696, 0.143, 0.4818], ["Zn", "1a", 0.5282, 0.6239, 0.8555], ["Zn", "1a", 0.6988, 0.0908, 0.2427], ["As", "1a", 0.1387, 0.4848, 0.3967], ["As", "1a", 0.2726, 0.9098, 0.7607], ["As", "1a", 0.8616, 0.5461, 0.6314], ["As", "1a", 0.9197, 0.7654, 0.3372], ["S", "1a", 0.1121, 0.9012, 0.2211], ["S", "1a", 0.2184, 0.144, 0.9175], ["S", "1a", 0.272, 0.368, 0.6027], ["S", "1a", 0.3478, 0.5846, 0.2901], ["S", "1a", 0.4267, 0.8399, 0.9966], ["S", "1a", 0.5186, 0.0576, 0.7051], ["S", "1a", 0.5898, 0.2905, 0.3907], ["S", "1a", 0.6632, 0.5335, 0.0785], ["S", "1a", 0.7468, 0.7473, 0.7576], ["S", "1a", 0.8085, 0.975, 0.4501], ["S", "1a", 0.9129, 0.218, 0.142], ["S", "1a", 0.9605, 0.4345, 0.8363]], "relaxed_in": "r²SCAN", "starting_structure": "a calculated one from the Materials Project"}, "ground_state": {"method": "r²SCAN", "program": "dft", "energy_above_hull_meV_per_atom": 34, "magnetic_order": "none"}, "notes_on_the_results": {"notes": ["Every transition is moved up by 0.75 eV, which makes the least direct gap 1.73 eV, as in HSE06. That is also its band gap.", "The transition across r²SCAN's least direct gap, at Γ, is allowed: its Kane energy 2|p|²/m is 1.84 eV, as a mean over polarisations. That is summed over the 2 transitions within about 0.03 eV of the lowest.", "Some polarisation reaches 1 per μm at 1.74 eV, and at 1.84 eV all of them do, a spread of 0.10 eV. The first polarisation lies at 63° from a and the last at 27° from c, 89° apart.", "Up to 9 eV, the mean ε₂, smoothed by 0.1 eV, has peaks of 9.0 at 3.6 eV and 8.6 at 7.6 eV.", "Light of 589 nm lies above the direct gap, so the index there is the real part of a complex one, which we haven't tested and which can change fast with the wavelength. The mean index doesn't rise from 656 nm to 486, where it is 3.52 and 3.45, so it has no Abbe number.", "Sunlight (AM1.5G) offers 21.5 mA/cm² above the band gap of 1.73 eV, of which a film 500 nm thick on a mirror, with no reflection at its front, absorbs 20.5. With only the radiative loss of a perfect absorber with that gap, a film's efficiency would be 27.1%."]}, "run_times": {"this_property": ["HSE06 single point with band energies (25 atoms, 36 k-points, bands at 9 k-points): 87 s on 32 vCPUs (AMD EPYC).", "r²SCAN single point with independent-particle optics (25 atoms, 96 k-points, 48-point k-mesh for the optics, 234 bands, k·p interpolation between the k-points): 1.9 min on 16 vCPUs (AMD EPYC).", "r²SCAN single point with independent-particle optics (25 atoms, 96 k-points, 1 k-point for the optics, 35 empty bands): 1.8 min on 16 vCPUs (AMD EPYC).", "Together these used 1.8 vCPU-hours."]}}